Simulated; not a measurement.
{"property": "XPS core-level shifts at a defect", "host": "silicon", "formula": "Si", "space_group": "Fd-3m", "defect": "Ge on a site of Si next to Pt on a site of Si", "symbol": "Ge_Si–Pt_Si(+2)", "charge": 2, "method": "Every value is calculated by DFT, and not measured, in the plane-wave PAW program VASP 6.6.1. The cell has 216 sites, on a lattice from r²SCAN in our DFT code, with one mean-value k-point, a cutoff of 410 eV, a finer grid for the density than usual and the PAW files Ge_d_GW, Pt and Si_GW. The start is the lowest state of this charge in an earlier search of many sites, shapes and spins, in r²SCAN and HSE06. Its relaxation is in the meta-GGA r²SCAN, as a closed shell. That state's bonds, charges and core levels are used to choose at most three atoms, within 5.5 Å of the defect. On that structure, r²SCAN, the screened hybrid HSE06 and the GGA PBEsol give each one's binding energy as the difference of two total energies (ΔSCF), without and with a whole core hole. Its electron leaves the cell, the valence electrons relax, and the atoms and the other core electrons are held. The hole has no spin, and there is no spin–orbit coupling. Such an energy holds a constant of the PAW file, so only its shift is given, from a reference in the same supercell. Our own code aligns each cell with the perfect one by its far atoms' core levels, and takes out the potential of a charged defect's images, as Kumagai and Oba's point charges (Phys. Rev. B 89, 195205) in the crystal's calculated static permittivity. The warm-ups start from neutral atoms' density, which in a charged cell draws a harmless warning from VASP's mixer (BRMIX).", "definitions": "A positive shift is to a higher binding energy. It's that between two peaks of one sample, with one Fermi level, in the limit of few defects. A defect that moves the Fermi level also moves all the peaks together, which isn't counted. A charged defect's own potential is counted, with no screening by free carriers or by a nearby defect of the other sign. The initial-state part is from the Kohn–Sham core level in the ground state, and the screening part is the rest, which is negative where the electrons screen the hole better than at the reference. The final state is the one that an SCF with a closed shell reached, and there are no satellites, widths or intensities. Few atoms lie beside a dilute defect, so a shift doesn't show that its peak could be seen. A small v is a vacancy.", "lab_check": "This method missed its lab check, whose mark was a mean miss of 25%. On 36 shifts of a host's atom with one or two known bonds changed, r²SCAN's mean miss was 0.63 eV, or 56% of the measured shifts' mean size (59% in HSE06 and 52% in PBEsol). Of the 34 that were measured at 0.3 eV or more, it gave 33 the right sign and 1 almost no shift, but it gave the smaller shift of Si–H in silicon the wrong sign. All are lines of O, C, Si, Ge or As, so no metal's line was checked, and none was measured at a lone defect in a bulk crystal. They are of the same bond at a surface, at an interface or in a film, where its strain, screening and charge differ. Our shift was too large in 13 of the 14 where our defect was charged (mostly O–H), and too small in 15 of the 22 where it was neutral. On 6 shifts between two forms of a guest, mostly in heavily doped or implanted samples, r²SCAN's mean miss was 2.55 eV (89%), with every sign right. Most of that miss is from two shifts in SiO₂ between forms of opposite charge, which it made about 2.5 times too large.", "known_error": "In our tests in r²SCAN, a cell about twice as large moved 35 shifts at 16 charged defects by a mean 0.02 eV (1.5% of their mean size) and at most 0.08, and 12 shifts at 6 neutral ones by a mean 0.04 eV (6%) and at most 0.15, at a deep defect in silicon. A cutoff of 600 eV with harder PAW files for the light elements moved 20 shifts by a mean 0.01 eV (0.7%). Like atoms' core levels in the perfect cells differ by up to 0.04 eV, and mostly by under 0.01, so a shift of under 0.1 eV means little. Searching 61 defects again, with three times the random moves, found a lower state at 7 of their 183 stable charges (4%).", "notes": ["Of the reference Pt_Si(0): In the search for starts, another spin was too close to this closed shell to tell which is lower.", "With one k-point, atoms that should be alike beside a deep defect in silicon can differ in their places and shifts, and the most shifted of them is the one given. ", "In our tests on a few gas molecules, the frozen core of this PAW file for Si made Si 2p shifts about 10% larger than all-electron ΔSCF's in PySCF with bonds to F or Cl, and about 20% with bonds to O."], "lines": [{"line": "Ge 2p", "atom": "Ge1", "which": "the defect's own Ge", "neighbours_in_r²SCAN": "3 Si at 2.40 to 2.41 Å and 1 Pt at 2.46 Å", "against": "the line of Ge_Si(0) in the same crystal", "no_value": {"r²SCAN": "With the core hole, the far atoms feel about half of the usual charge or less, by a rough test of ours. So unless a filled defect level is only polarised, the valence band may have given the defect much of an electron, leaving a hole spread over the cell, whose energy this cell can't give."}}, {"line": "Pt 4f", "atom": "Pt2", "which": "the defect's own Pt", "neighbours_in_r²SCAN": "3 Si at 2.36 Å and 1 Ge at 2.46 Å", "against": "the line of Pt_Si(0) in the same crystal", "no_value": {"r²SCAN": "With the core hole, the far atoms feel about half of the usual charge or less, by a rough test of ours. So unless a filled defect level is only polarised, the valence band may have given the defect much of an electron, leaving a hole spread over the cell, whose energy this cell can't give."}}, {"line": "Si 2p", "atom": "Si3", "which": "the Si whose bonds the defect changes most, or one of several such, which is on or near a site of its own, 2.4 Å from the nearest part of the defect", "neighbours_in_r²SCAN": "1 Pt at 2.36 Å and 3 Si at 2.37 to 2.38 Å", "against": "the line of Si in the perfect crystal", "no_value": {"r²SCAN": "With the core hole, a level was partly filled."}}], "structure_in_r²SCAN": {"shape": "One Ge lies on a 4-fold site of Si, with 3 Si at 2.40 to 2.41 Å and 1 Pt at 2.46 Å. One Pt lies on a 4-fold site of Si, with 3 Si at 2.36 Å and 1 Ge at 2.46 Å. Those two atoms are 2.46 Å apart.", "largest_force_eV_per_Å": 0.02, "triplet_above_the_closed_shell_at_this_structure_and_k_point_eV": 0.48, "nearest_and_most_shifted_atoms": {"columns": "atom, x, y and z (Å from the defect's middle), and initial-state shift (eV; Ge 2p, Pt 4f and Si 2p) from its own site in the perfect crystal, or for one of the defect's own atoms from its reference", "rows": ["Ge1 -0.699 0.728 0.700 +0.84", "Pt2 0.700 -0.728 -0.700 +0.81", "Si3 2.052 0.649 -2.051 +1.01", "Si4 -0.661 -2.064 -2.092 +0.90", "Si5 2.093 -2.064 0.661 +0.90", "Si6 -2.058 2.071 -0.756 +0.62", "Si7 0.756 2.071 2.058 +0.62", "Si8 -2.050 -0.738 2.050 +0.62", "Si9 -3.395 3.406 0.677 +0.48", "Si10 -0.676 3.406 3.396 +0.48", "Si11 -3.392 0.682 3.393 +0.46", "Si12 -2.015 -3.407 -0.680 +0.55", "Si13 0.680 -3.407 2.015 +0.55", "Si14 0.731 -3.421 -3.434 +0.52", "Si15 3.434 -3.421 -0.731 +0.52", "Si16 3.420 -0.722 -3.420 +0.52", "Si17 -2.023 -0.661 -3.428 +0.55", "Si18 3.428 -0.661 2.024 +0.55"]}, "references": {"Ge_Si(0)": "One Ge lies on a 4-fold site of Si, with 4 Si at 2.39 to 2.40 Å.", "Pt_Si(0)": "One Pt lies on a 4-fold site of Si, with 4 Si at 2.33 to 2.35 Å."}, "primitive_cell_Å": ["0.0000 2.7221 -2.7221", "-2.7221 -2.7221 0.0000", "0.0000 2.7221 2.7221"], "supercell_matrix": [[-3, -6, -3], [-3, 0, 3], [-3, 0, -3]], "nearest_image_Å": 16.3}, "run_times": ["r²SCAN relaxation in VASP, with core levels and a triplet's single point, 3 runs (216 atoms): 922 to 1,217 s each on 16 vCPUs (AMD EPYC, Intel Xeon).", "r²SCAN relaxation of the perfect cell in VASP, with core levels (216 atoms): 643 s on 16 vCPUs (AMD EPYC).", "r²SCAN single point in VASP, and its Bader charges in critic2 (216 atoms): 1,472 s on 16 vCPUs (AMD EPYC).", "r²SCAN single points without a core hole and with each, in VASP, from a semilocal warm-up, 4 runs (216 atoms): 648 to 5,900 s each on 16 vCPUs (AMD EPYC, Intel Xeon)."]}